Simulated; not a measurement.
{"formula": "C8H12Br2O4", "space_group": "P2_1/c", "property": "point defect", "of": {"defect": "H vacancy", "site_is_one_of": [["H", "4e", 0.0561, 0.6211, 0.0456], ["H", "4e", 0.1754, 0.0119, 0.7186], ["H", "4e", 0.1817, 0.124, 0.9256], ["H", "4e", 0.3072, 0.0609, 0.4805], ["H", "4e", 0.2836, 0.2291, 0.0417], ["H", "4e", 0.5322, 0.1122, 0.0167]]}, "method": {"name": "HSE06 supercell at one k-point, with the atoms held where r²SCAN+rVV10 left them after a search in PBEsol, and corrected for its size", "program": "VASP 6.6.1, with our DFT code for the band gap and the permittivities, and pydefect 0.10.1 for the correction"}, "notes": ["Charges from +3 to −1 were calculated, in a supercell of 104 atoms whose images lie 8.7 Å apart. There, at one mean-value k-point, away from Γ, VASP relaxed 13 defect structures with PBEsol, and then, with r²SCAN+rVV10, the best at each charge that the defect held. A relaxation stops, often at its first step in the second functional, once it is predicted to gain under 4 meV more in the first or 8 meV in the second, and that gain is counted. One that runs out of steps may have up to 50 meV left. The size correction (after Kumagai and Oba) uses a static permittivity of 2.8 to 3.4 by axis. Of the six sites that H has, only three were calculated.", "The remaining notes are on the crystal's structure and ground state.", "In a crystal of molecules, the gap in r²SCAN+rVV10 was typically 35 to 45% narrower than by G₀W₀ in our tests."], "caution": "Some of these results are doubtful; see the notes after them.", "structure": {"cell": {"a": 4.365, "b": 11.834, "c": 10.459, "beta": 90.84}, "sites": [["C", "4e", 0.0575, 0.0017, 0.3161], ["C", "4e", 0.0706, 0.0411, 0.4532], ["C", "4e", 0.2302, 0.0796, 0.2286], ["C", "4e", 0.2939, 0.1398, 0.0171], ["H", "4e", 0.0561, 0.6211, 0.0456], ["H", "4e", 0.1754, 0.0119, 0.7186], ["H", "4e", 0.1817, 0.124, 0.9256], ["H", "4e", 0.3072, 0.0609, 0.4805], ["H", "4e", 0.2836, 0.2291, 0.0417], ["H", "4e", 0.5322, 0.1122, 0.0167], ["O", "4e", 0.1243, 0.0745, 0.1089], ["O", "4e", 0.4451, 0.1373, 0.2637], ["Br", "4e", 0.2585, 0.6476, 0.7928]], "relaxed_in": "r²SCAN+rVV10", "starting_structure": "a measured one from the Crystallography Open Database"}, "values": {"host_band_gap_eV": 5.69, "stable_charges": [1, 0, -1], "transition_levels": [{"charges": "+1/0", "above_valence_band_eV": 1.48, "below_conduction_band_eV": 4.2}, {"charges": "0/-1", "above_valence_band_eV": 3.06, "below_conduction_band_eV": 2.63}]}, "ground_state": {"method": "r²SCAN+rVV10", "program": "our DFT code", "energy_above_hull_meV_per_atom": 206, "magnetic_order": "none"}, "notes_on_the_results": {"notes": ["VASP then ran HSE06 on three of the defect's structures and on the perfect cell, with the atoms held. Those are the states that were stable in r²SCAN or might become so, and the hybrid hasn't tested any other charge. The valence-band top is the perfect cell's highest level, moved by r²SCAN's step from its k-point to the true top, and the gap of 5.7 eV is HSE06's by our DFT code.", "As the Fermi level rises through the gap, the defect's charge goes from +1 to 0, then −1. (+1/0) lies 1.48 eV above the valence-band top and 4.20 eV below the conduction-band bottom. (0/−1) lies 3.06 eV above the valence-band top and 2.63 eV below the conduction-band bottom.", "Counting from the valence-band top, the study from r²SCAN+rVV10's energies, in the same gap, has (+1/0) at 1.32 eV; (0/−1) at 3.04 eV.", "At a charge of +1, one H atom nearby moves 2.3 Å, into the empty site (so that the vacancy is then on that atom's site), and then has 1 C at 1.09 Å, and one Br and one C have formed a bond of 2.18 Å. At a charge of 0, with one unpaired electron and 81% of the atoms' spin on one C and one Br, one H atom nearby moves 1.6 Å, into the empty site (so that the vacancy is then on that atom's site), and then has 1 C at 1.09 Å. At a charge of −1, one H atom nearby moves 1.7 Å, into the empty site (so that the vacancy is then on that atom's site), and then has 1 C at 1.09 Å.", "It didn't settle on every site, so a lower one may have been missed.", "At a charge of +1, 0 and −1 the vacancy has moved from the site that is named to a neighbouring one, which may be of another kind. Only the nearest neighbours are listed, so longer bonds may be left out.", "HSE06 often makes so wide a gap too narrow, by a few tenths of an eV or, in the widest, by over 2 eV, so levels may lie further from one edge or both than is given, and one just inside the true gap may be missed.", "The remaining notes are on the crystal's structure and ground state.", "Its volume ends 7% smaller than in the measured structure from which it began. The calculation leaves out thermal and zero-point expansion."], "on_the_method": {"known_error": "This sort of defect wasn't checked systematically, but donors' levels deeper than 0.1 eV were 0.3 eV from measured ones on average, and anion vacancies' 0.5 eV."}}, "run_times": {"this_property": ["Our DFT code, r²SCAN single point, 2 runs (52 atoms): 7 s (20 k-points) and 10 s (84 k-points) on 16 vCPUs (AMD EPYC).", "Our DFT code, r²SCAN single point with band energies, 4 runs (52 atoms): from 6 s (20 k-points, bands at 10 k-points) to 22 s (20 k-points, bands at 58 k-points) on 16 vCPUs (AMD EPYC), summing to 52 s.", "Our DFT code, HSE06 single point with band energies (52 atoms, 12 k-points, bands at 2 k-points): 2.1 min on 16 vCPUs (AMD EPYC).", "Our DFT code, r²SCAN DFPT Γ-point phonons, permittivity and Born charges with their ground state (52 atoms, 20 k-points): 21 min on 16 vCPUs (Intel Xeon).", "pydefect, finite-size charge corrections, 14 runs: 2 to 3 s each on 4 vCPUs, summing to 35 s.", "Its runs, timed or not, include those on the perfect crystal, and the semilocal search for the defect's structures."]}}